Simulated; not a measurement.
{"series": "A molecule parts over two of the surface's atoms (the etchant: HF; the surface: fluorinated rutile TiO₂(110), with 5.2 terminal F and 5.2 bridging F per nm²; the site: 2; the cation's halogens: F₂; the atoms to which its halves are drawn: Ti and O)", "what_changes": "the proton's relay", "about": "These values are gathered from the members' own records, and the series may have further members that aren't given here. A pair of members is compared in the methods that have both. The methods disagree on it if two put it in opposite orders, each by more than any stated margin, and it's otherwise too close to tell if one is within that margin. Signs are counted likewise. A percentage is null where the mean size is within the margin. Agreement between methods doesn't show that they're right.", "quantities": [{"quantity": "the barrier from the lowest earlier minimum on the surface to the saddle, in eV", "methods_and_checks": ["Plane-wave PAW DFT on slabs in the DFT code, with no zero-point terms. A learned potential proposed the structures, r²SCAN+rVV10 converged them, and any other method is a single point on those. This sort of step hasn't been checked against measurements. Where 17 saddles from the same search were set against experiments, mostly for small molecules on silicon and metals, r²SCAN+rVV10's energy from the gas was off by 0.38 eV on average (70% of their mean size), and too low in 16. RPBE has no dispersion term, so can put a state that dispersion binds, as it does a large adsorbed molecule, far too high. The methods' agreement is therefore also counted without it."], "members": [{"member": "HF", "note": "Its own record lists a doubt.", "r²SCAN+rVV10": 1.05, "HSE06-D3(BJ)": 1.32, "rev-vdW-DF2": 1.16, "RPBE": 1.73, "ωB97M-V": 1.31}, {"member": "H₂O", "note": "Only a later part of the step has a saddle."}, {"member": "none", "note": "Its own record lists a doubt. Its path leads to *TiF₂–F + H (on 1 O), in a form 1.49 eV above the lowest product found in r²SCAN+rVV10. The barrier to that one wasn't calculated.", "r²SCAN+rVV10": 1.09, "HSE06-D3(BJ)": 1.22, "rev-vdW-DF2": 1.18, "RPBE": 1.57, "ωB97M-V": 1.27}], "agreement": {"margin": 0.03, "all methods but RPBE": {"on_each_member's_sign": {"agree": 2, "disagree": 0}, "on_each_pair's_order": {"agree": 0, "disagree": 1}}, "all methods": {"on_each_member's_sign": {"agree": 2, "disagree": 0}, "on_each_pair's_order": {"agree": 0, "disagree": 1}}, "HSE06-D3(BJ) against r²SCAN+rVV10": {"on_each_member's_sign": {"agree": 2, "disagree": 0}, "on_each_pair's_order": {"agree": 0, "disagree": 1}, "mean_difference": 0.2, "mean_absolute_difference_as_percent_of_the_mean_size": 18.7, "mean_absolute_difference_in_changes_between_members_as_percent_of_their_mean_size": 350.0}, "rev-vdW-DF2 against r²SCAN+rVV10": {"on_each_member's_sign": {"agree": 2, "disagree": 0}, "on_each_pair's_order": {"agree": 0, "disagree": 0, "too_close_to_tell": 1}, "mean_difference": 0.1, "mean_absolute_difference_as_percent_of_the_mean_size": 9.3, "mean_absolute_difference_in_changes_between_members_as_percent_of_their_mean_size": 50.0}, "ωB97M-V against r²SCAN+rVV10": {"on_each_member's_sign": {"agree": 2, "disagree": 0}, "on_each_pair's_order": {"agree": 0, "disagree": 1}, "mean_difference": 0.22, "mean_absolute_difference_as_percent_of_the_mean_size": 20.6, "mean_absolute_difference_in_changes_between_members_as_percent_of_their_mean_size": 200.0}, "RPBE against r²SCAN+rVV10": {"on_each_member's_sign": {"agree": 2, "disagree": 0}, "on_each_pair's_order": {"agree": 0, "disagree": 1}, "mean_difference": 0.58, "mean_absolute_difference_as_percent_of_the_mean_size": 54.2, "mean_absolute_difference_in_changes_between_members_as_percent_of_their_mean_size": 500.0}}}, {"quantity": "the largest rise on the whole way from the reactants to the products, any desorption included, in eV", "methods_and_checks": ["Plane-wave PAW DFT on slabs in the DFT code, with no zero-point terms. A learned potential proposed the structures, r²SCAN+rVV10 converged them, and any other method is a single point on those. This sort of step hasn't been checked against measurements. Where 17 saddles from the same search were set against experiments, mostly for small molecules on silicon and metals, r²SCAN+rVV10's energy from the gas was off by 0.38 eV on average (70% of their mean size), and too low in 16. RPBE has no dispersion term, so can put a state that dispersion binds, as it does a large adsorbed molecule, far too high. The methods' agreement is therefore also counted without it."], "members": [{"member": "HF", "note": "Its own record lists a doubt. It includes the relay's own desorption. In r²SCAN+rVV10 its surface after the step lies 1.49 eV above the lowest product found, so a better way to the gas may need up to that much less.", "r²SCAN+rVV10": 1.12, "HSE06-D3(BJ)": 1.32, "rev-vdW-DF2": 1.16, "RPBE": 1.73, "ωB97M-V": 1.31}, {"member": "H₂O", "note": "Only a later part of the step has a saddle."}, {"member": "none", "note": "Its own record lists a doubt. Its path leads to *TiF₂–F + H (on 1 O), in a form 1.49 eV above the lowest product found in r²SCAN+rVV10. The barrier to that one wasn't calculated.", "r²SCAN+rVV10": 1.09, "HSE06-D3(BJ)": 1.22, "rev-vdW-DF2": 1.18, "RPBE": 1.62, "ωB97M-V": 1.27}], "agreement": {"margin": 0.03, "all methods but RPBE": {"on_each_member's_sign": {"agree": 2, "disagree": 0}, "on_each_pair's_order": {"agree": 0, "disagree": 0, "too_close_to_tell": 1}}, "all methods": {"on_each_member's_sign": {"agree": 2, "disagree": 0}, "on_each_pair's_order": {"agree": 0, "disagree": 0, "too_close_to_tell": 1}}, "HSE06-D3(BJ) against r²SCAN+rVV10": {"on_each_member's_sign": {"agree": 2, "disagree": 0}, "on_each_pair's_order": {"agree": 0, "disagree": 0, "too_close_to_tell": 1}, "mean_difference": 0.165, "mean_absolute_difference_as_percent_of_the_mean_size": 14.9, "mean_absolute_difference_in_changes_between_members_as_percent_of_their_mean_size": 233.3}, "rev-vdW-DF2 against r²SCAN+rVV10": {"on_each_member's_sign": {"agree": 2, "disagree": 0}, "on_each_pair's_order": {"agree": 0, "disagree": 0, "too_close_to_tell": 1}, "mean_difference": 0.065, "mean_absolute_difference_as_percent_of_the_mean_size": 5.9, "mean_absolute_difference_in_changes_between_members_as_percent_of_their_mean_size": 166.7}, "ωB97M-V against r²SCAN+rVV10": {"on_each_member's_sign": {"agree": 2, "disagree": 0}, "on_each_pair's_order": {"agree": 0, "disagree": 0, "too_close_to_tell": 1}, "mean_difference": 0.185, "mean_absolute_difference_as_percent_of_the_mean_size": 16.7, "mean_absolute_difference_in_changes_between_members_as_percent_of_their_mean_size": 33.3}, "RPBE against r²SCAN+rVV10": {"on_each_member's_sign": {"agree": 2, "disagree": 0}, "on_each_pair's_order": {"agree": 0, "disagree": 0, "too_close_to_tell": 1}, "mean_difference": 0.57, "mean_absolute_difference_as_percent_of_the_mean_size": 51.6, "mean_absolute_difference_in_changes_between_members_as_percent_of_their_mean_size": 266.7}}}, {"quantity": "the saddle's energy from the gas, in eV", "methods_and_checks": ["Plane-wave PAW DFT on slabs in the DFT code, with no zero-point terms. A learned potential proposed the structures, r²SCAN+rVV10 converged them, and any other method is a single point on those. This sort of step hasn't been checked against measurements. Where 17 saddles from the same search were set against experiments, mostly for small molecules on silicon and metals, r²SCAN+rVV10's energy from the gas was off by 0.38 eV on average (70% of their mean size), and too low in 16. RPBE has no dispersion term, so can put a state that dispersion binds, as it does a large adsorbed molecule, far too high. The methods' agreement is therefore also counted without it."], "members": [{"member": "HF", "note": "Its own record lists a doubt.", "r²SCAN+rVV10": 0.36, "HSE06-D3(BJ)": 0.74, "rev-vdW-DF2": 0.62, "RPBE": 1.62, "ωB97M-V": 0.73}, {"member": "H₂O", "note": "Only a later part of the step has a saddle."}, {"member": "none", "note": "Its own record lists a doubt. Its path leads to *TiF₂–F + H (on 1 O), in a form 1.49 eV above the lowest product found in r²SCAN+rVV10. The barrier to that one wasn't calculated.", "r²SCAN+rVV10": 0.8, "HSE06-D3(BJ)": 0.98, "rev-vdW-DF2": 0.98, "RPBE": 1.62, "ωB97M-V": 1.02}], "agreement": {"margin": 0.03, "all methods but RPBE": {"on_each_member's_sign": {"agree": 2, "disagree": 0}, "on_each_pair's_order": {"agree": 1, "disagree": 0}}, "all methods": {"on_each_member's_sign": {"agree": 2, "disagree": 0}, "on_each_pair's_order": {"agree": 0, "disagree": 0, "too_close_to_tell": 1}}, "HSE06-D3(BJ) against r²SCAN+rVV10": {"on_each_member's_sign": {"agree": 2, "disagree": 0}, "on_each_pair's_order": {"agree": 1, "disagree": 0}, "mean_difference": 0.28, "mean_absolute_difference_as_percent_of_the_mean_size": 48.3, "mean_absolute_difference_in_changes_between_members_as_percent_of_their_mean_size": 45.5}, "rev-vdW-DF2 against r²SCAN+rVV10": {"on_each_member's_sign": {"agree": 2, "disagree": 0}, "on_each_pair's_order": {"agree": 1, "disagree": 0}, "mean_difference": 0.22, "mean_absolute_difference_as_percent_of_the_mean_size": 37.9, "mean_absolute_difference_in_changes_between_members_as_percent_of_their_mean_size": 18.2}, "ωB97M-V against r²SCAN+rVV10": {"on_each_member's_sign": {"agree": 2, "disagree": 0}, "on_each_pair's_order": {"agree": 1, "disagree": 0}, "mean_difference": 0.295, "mean_absolute_difference_as_percent_of_the_mean_size": 50.9, "mean_absolute_difference_in_changes_between_members_as_percent_of_their_mean_size": 34.1}, "RPBE against r²SCAN+rVV10": {"on_each_member's_sign": {"agree": 2, "disagree": 0}, "on_each_pair's_order": {"agree": 0, "disagree": 0, "too_close_to_tell": 1}, "mean_difference": 1.04, "mean_absolute_difference_as_percent_of_the_mean_size": 179.3, "mean_absolute_difference_in_changes_between_members_as_percent_of_their_mean_size": 100.0}}}, {"quantity": "the adsorption energy, in eV", "methods_and_checks": ["Plane-wave PAW DFT on slabs in the DFT code, with no zero-point terms. A learned potential proposed the structures, r²SCAN+rVV10 converged them, and any other method is a single point on those. This sort of step hasn't been checked against measurements. Where 17 saddles from the same search were set against experiments, mostly for small molecules on silicon and metals, r²SCAN+rVV10's energy from the gas was off by 0.38 eV on average (70% of their mean size), and too low in 16. RPBE has no dispersion term, so can put a state that dispersion binds, as it does a large adsorbed molecule, far too high. The methods' agreement is therefore also counted without it."], "members": [{"member": "HF", "note": "Its own record lists a doubt.", "r²SCAN+rVV10": -0.69, "HSE06-D3(BJ)": -0.58, "rev-vdW-DF2": -0.54, "RPBE": -0.11, "ωB97M-V": -0.59}, {"member": "H₂O", "note": "Its own record lists a doubt. Its path starts with one bond already parted, for which no saddle was located.", "r²SCAN+rVV10": -0.9, "HSE06-D3(BJ)": -0.79, "rev-vdW-DF2": -0.73, "RPBE": -0.2, "ωB97M-V": -0.8}, {"member": "none", "note": "Its own record lists a doubt.", "r²SCAN+rVV10": -0.3, "HSE06-D3(BJ)": -0.24, "rev-vdW-DF2": -0.2, "RPBE": 0.05, "ωB97M-V": -0.25}], "agreement": {"margin": 0.03, "all methods but RPBE": {"on_each_member's_sign": {"agree": 3, "disagree": 0}, "on_each_pair's_order": {"agree": 3, "disagree": 0}}, "all methods": {"on_each_member's_sign": {"agree": 2, "disagree": 1}, "on_each_pair's_order": {"agree": 3, "disagree": 0}}, "HSE06-D3(BJ) against r²SCAN+rVV10": {"on_each_member's_sign": {"agree": 3, "disagree": 0}, "on_each_pair's_order": {"agree": 3, "disagree": 0}, "mean_difference": 0.0933, "mean_absolute_difference_as_percent_of_the_mean_size": 14.8, "mean_absolute_difference_in_changes_between_members_as_percent_of_their_mean_size": 8.3}, "rev-vdW-DF2 against r²SCAN+rVV10": {"on_each_member's_sign": {"agree": 3, "disagree": 0}, "on_each_pair's_order": {"agree": 3, "disagree": 0}, "mean_difference": 0.14, "mean_absolute_difference_as_percent_of_the_mean_size": 22.2, "mean_absolute_difference_in_changes_between_members_as_percent_of_their_mean_size": 11.7}, "ωB97M-V against r²SCAN+rVV10": {"on_each_member's_sign": {"agree": 3, "disagree": 0}, "on_each_pair's_order": {"agree": 3, "disagree": 0}, "mean_difference": 0.0833, "mean_absolute_difference_as_percent_of_the_mean_size": 13.2, "mean_absolute_difference_in_changes_between_members_as_percent_of_their_mean_size": 8.3}, "RPBE against r²SCAN+rVV10": {"on_each_member's_sign": {"agree": 2, "disagree": 1}, "on_each_pair's_order": {"agree": 3, "disagree": 0}, "mean_difference": 0.543, "mean_absolute_difference_as_percent_of_the_mean_size": 86.2, "mean_absolute_difference_in_changes_between_members_as_percent_of_their_mean_size": 58.3}}}, {"quantity": "the reaction energy, in eV", "methods_and_checks": ["Plane-wave PAW DFT on slabs in the DFT code, with no zero-point terms. A learned potential proposed the structures, r²SCAN+rVV10 converged them, and any other method is a single point on those. This sort of step hasn't been checked against measurements. Where 17 saddles from the same search were set against experiments, mostly for small molecules on silicon and metals, r²SCAN+rVV10's energy from the gas was off by 0.38 eV on average (70% of their mean size), and too low in 16. RPBE has no dispersion term, so can put a state that dispersion binds, as it does a large adsorbed molecule, far too high. The methods' agreement is therefore also counted without it. A relay comes back unchanged, so it can't change this energy. Any differences here only show which forms of the surface and the product each case's search found."], "members": [{"member": "HF", "note": "Its own record lists a doubt. It's to the lowest product found, which is at another bond or site than the path. The path's own is +0.43 eV in r²SCAN+rVV10. The lowest product also has Ti103–F127 and Ti103–F130 formed, and O94–Ti103 and Ti103–O116 parted, which its energy includes. In the lowest product H136 lies 2.8 Å under Ti103, where it may not get directly from the gas.", "r²SCAN+rVV10": -1.07, "HSE06-D3(BJ)": -0.82, "rev-vdW-DF2": -1.06, "RPBE": -1.22, "ωB97M-V": -1.05}, {"member": "H₂O", "note": "Its own record lists a doubt. It's to the lowest product found, which is at another bond or site than the path. The path's own is +0.43 eV in r²SCAN+rVV10. The lowest product also has Ti103–F127 and Ti103–F130 formed, and O94–Ti103 and Ti103–O116 parted, which its energy includes. In the lowest product H136 lies 2.8 Å under Ti103, where it may not get directly from the gas.", "r²SCAN+rVV10": -1.07, "HSE06-D3(BJ)": -0.82, "rev-vdW-DF2": -1.06, "RPBE": -1.22, "ωB97M-V": -1.05}, {"member": "none", "note": "Its own record lists a doubt. Its path ends as *TiF₂–F + H (on 1 O). It's to the lowest product found, which is at another bond or site than the path. The path's own is +0.43 eV in r²SCAN+rVV10. The lowest product also has Ti103–F127 and Ti103–F130 formed, and O92–Ti103, O94–Ti103 and Ti103–O116 parted, which its energy includes. In the lowest product H134 lies 2.8 Å under Ti103, where it may not get directly from the gas.", "r²SCAN+rVV10": -1.06, "HSE06-D3(BJ)": -0.82, "rev-vdW-DF2": -1.06, "RPBE": -1.22, "ωB97M-V": -1.05}], "agreement": {"margin": 0.03, "all methods but RPBE": {"on_each_member's_sign": {"agree": 3, "disagree": 0}, "on_each_pair's_order": {"agree": 0, "disagree": 0, "too_close_to_tell": 3}}, "all methods": {"on_each_member's_sign": {"agree": 3, "disagree": 0}, "on_each_pair's_order": {"agree": 0, "disagree": 0, "too_close_to_tell": 3}}, "HSE06-D3(BJ) against r²SCAN+rVV10": {"on_each_member's_sign": {"agree": 3, "disagree": 0}, "on_each_pair's_order": {"agree": 0, "disagree": 0, "too_close_to_tell": 3}, "mean_difference": 0.247, "mean_absolute_difference_as_percent_of_the_mean_size": 23.1, "mean_absolute_difference_in_changes_between_members_as_percent_of_their_mean_size": null}, "rev-vdW-DF2 against r²SCAN+rVV10": {"on_each_member's_sign": {"agree": 3, "disagree": 0}, "on_each_pair's_order": {"agree": 0, "disagree": 0, "too_close_to_tell": 3}, "mean_difference": 0.00667, "mean_absolute_difference_as_percent_of_the_mean_size": 0.6, "mean_absolute_difference_in_changes_between_members_as_percent_of_their_mean_size": null}, "ωB97M-V against r²SCAN+rVV10": {"on_each_member's_sign": {"agree": 3, "disagree": 0}, "on_each_pair's_order": {"agree": 0, "disagree": 0, "too_close_to_tell": 3}, "mean_difference": 0.0167, "mean_absolute_difference_as_percent_of_the_mean_size": 1.6, "mean_absolute_difference_in_changes_between_members_as_percent_of_their_mean_size": null}, "RPBE against r²SCAN+rVV10": {"on_each_member's_sign": {"agree": 3, "disagree": 0}, "on_each_pair's_order": {"agree": 0, "disagree": 0, "too_close_to_tell": 3}, "mean_difference": -0.153, "mean_absolute_difference_as_percent_of_the_mean_size": 14.4, "mean_absolute_difference_in_changes_between_members_as_percent_of_their_mean_size": null}}}]}